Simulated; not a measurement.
{"formula": "Ti3PdZn4", "space_group": "Pmmn", "property": "Bader charges", "method": {"name": "r²SCAN, with Bader's analysis of the density", "program": "our DFT code", "known_error": "In our tests on over 100 crystals, our DFT code's and VASP's mean charges of an element differed by 0.01 e in the median, and by about 0.3 e at most, in perchlorates, where our DFT code's match a calculation with all the electrons."}, "notes": ["Sites are numbered by element in the order of the structure's list, and are given only where an element's atoms differ by 0.05 e or more.", "A Bader charge is not an oxidation state: in a salt it's usually smaller, and in an alloy it also counts how the atoms share the space.", "Our own script averages the atoms' charges, and gives any maximum of the density on a bond between two like atoms of a non-metal or metalloid to those atoms.", "Electrons between the atoms, as in an electride, count as an atom's unless the density has a maximum there.", "The remaining notes are on the crystal's structure and ground state.", "r²SCAN can give a metal moments that are too large, or that the real one lacks, and can choose the wrong order."], "caution": "The crystal's structure or ground state is in some doubt; see the notes after the results.", "structure": {"origin_choice": 2, "cell": {"a": 4.309, "b": 8.661, "c": 6.437}, "sites": [["Ti", "2a", 0.25, 0.25, 0.1327], ["Ti", "4e", 0.25, 0.0003, 0.8676], ["Pd", "2a", 0.25, 0.25, 0.6199], ["Zn", "2b", 0.25, 0.75, 0.1333], ["Zn", "2b", 0.25, 0.75, 0.6019], ["Zn", "4e", 0.25, 0.5046, 0.3832]], "relaxed_in": "r²SCAN", "starting_structure": "a calculated one from the Alexandria database"}, "values": {"mean_charges_e": {"Ti": 0.81, "Pd": -0.96, "Zn": -0.37}, "charges_of_unlike_sites_e": {"Ti1": 0.86, "Ti2": 0.79, "Zn1": -0.48, "Zn2": -0.36, "Zn3": -0.32}, "mean_basin_volumes_Å3": {"Ti": 13.0, "Pd": 19.2, "Zn": 15.5}}, "ground_state": {"method": "r²SCAN", "program": "our DFT code", "energy_above_hull_meV_per_atom": 97, "magnetic_order": "antiferromagnetic", "kind_of_order_is_decided_in_this_method": false}, "notes_on_the_results": {"notes": ["The remaining notes are on the crystal's structure and ground state.", "The magnetic order is undecided, since the lowest states are too close to rank with confidence."]}, "run_times": {"this_property": ["Our DFT code, r²SCAN single point with Bader charges (32 atoms, 192 k-points, spin-polarised): 5.1 min on 16 vCPUs (Intel Xeon)."]}}